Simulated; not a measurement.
{"formula": "V11Ru", "space_group": "Immm", "property": "relaxed structure and formation energy", "method": {"name": "r²SCAN", "program": "dft", "known_error": "On alloys and other crystals with few anions or none in our tests, it missed measured formation enthalpies by 0.05 eV per atom and volumes by 1.5% on average. Its competing phases and elements may have used any of our builds. Put on one zero, their energies agreed within 0.13 meV per atom in nine of ten, but about one magnetic run in fifty ended in another state."}, "notes": ["A learned potential took the relaxation's first steps, and DFT finished it. No distortion of lower symmetry was looked for, except any that an order of spins or orbitals brings, so the crystal may be unstable against one.", "The hull is built from a list of measured and predicted phases of these elements, in the same method. Most of those were relaxed by a learned potential and then loosely by DFT, which in a few left the potential's cell as it was.", "In our tests the cohesive energies of 22 transition metals missed by 0.4 eV per atom on average, and a compound carries its elements' errors in proportion.", "The states at the Fermi level are averaged over about 0.1 eV.", "A label such as V1 counts that element's sites, in the structure's order.", "The formation energy is relative to bcc V and hcp Ru.", "Our list of phases has no other structure of this formula, so none was compared."], "structure": {"cell": {"a": 4.224, "b": 5.969, "c": 12.572}, "sites": [["V", "2a", 0, 0, 0], ["V", "4h", 0, 0.2503, 0.5], ["V", "4i", 0, 0, 0.3296], ["V", "4j", 0.5, 0, 0.1651], ["V", "8l", 0, 0.25, 0.1665], ["Ru", "2d", 0.5, 0, 0.5]], "relaxed_in": "r²SCAN", "before_relaxation": {"source": "a guess, made by putting other elements into another crystal's structure, and relaxing or resizing it with learned potentials", "space_group": "Immm", "cell": {"a": 4.207, "b": 5.964, "c": 12.638}, "sites": [["V", "2a", 0, 0, 0], ["V", "4h", 0, 0.2505, 0.5], ["V", "4i", 0, 0, 0.3302], ["V", "4j", 0.5, 0, 0.1657], ["V", "8l", 0, 0.25, 0.1663], ["Ru", "2d", 0.5, 0, 0.5]]}}, "values": {"formation_energy_eV_per_atom": -0.131, "energy_above_hull_meV_per_atom": 1, "cohesive_energy_eV_per_atom": 4.94, "band_gap_eV": 0.0, "states_at_fermi_level_per_eV_per_atom": 1.27, "unenhanced_sommerfeld_coefficient_mJ_per_K2_per_mol_of_atoms": 2.98, "density_g_per_cm3": 6.93, "volume_Å3_per_atom": 13.21, "magnetic_order": "none", "dimensions_of_bonding": 3, "is_polar": false, "nearest_neighbours_Å": {"V–V": 2.54, "V–Ru": 2.57}, "neighbours": {"V1": "12 V (4 at 2.57, 4 at 2.58 and 4 at 2.96 Å) and 2 Ru at 2.98 Å", "V2": "12 V (6 at 2.56 to 2.61 and 6 at 2.97 to 2.99 Å) and 2 Ru at 2.59 Å", "V3": "12 V (8 at 2.54 to 2.61 and 4 at 2.96 to 2.99 Å) and 2 Ru at 3.01 Å", "V4": "14 V (8 at 2.56 to 2.59 and 6 at 2.96 to 2.99 Å)", "V5": "13 V (7 at 2.54 to 2.59 and 6 at 2.97 to 2.98 Å) and 1 Ru at 2.57 Å", "Ru": "14 V (8 at 2.57 to 2.59 and 6 at 2.98 to 3.01 Å)"}, "lowest_mixture_of_other_formulas": [{"formula": "V7Ru", "space_group": "I4/mmm", "share_of_atoms": 0.667, "formation_energy_eV_per_atom": -0.198, "structure_is_from": "Alexandria"}, {"formula": "V", "share_of_atoms": 0.333}], "energy_above_that_mixture_meV_per_atom": 1}, "notes_on_the_results": {"notes": ["The relaxed crystal is itself among the listed phases, one built by analogy with a form of V₆Cr₅Ru.", "No lower state came from starting with parallel or opposed spins."]}, "run_times": {"relaxation_and_ground_state": ["The learned potential PET-OMat, first guess at the structure, which DFT may not use (12 atoms): 10 s on 4 vCPUs (Intel Xeon).", "r²SCAN single point, 14 runs (12 atoms): from 9 s (192 k-points, light settings) to 50 s (192 k-points, spin-polarised, light settings) on 4 vCPUs (AMD EPYC), summing to 7.6 min.", "r²SCAN single point, 5 runs (spin-polarised, light settings): from 24 s to 62 s (both of those: 24 atoms, 96 k-points) on 16 vCPUs, summing to 2.9 min.", "r²SCAN relaxation (12 atoms, 243 k-points, 6 steps): 12 s on 16 vCPUs (AMD EPYC).", "r²SCAN single point with band energies (12 atoms, 320 k-points, bands at 233 k-points): 18 s on 16 vCPUs (AMD EPYC).", "Together these used 86 vCPU-minutes."]}}